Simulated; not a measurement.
{"formula": "BaNi2Ga", "space_group": "R-3m", "property": "surface energy and work function", "of": {"face": "(1 0 -1 1)", "termination": "half a plane of Ga, with Ni at 1.12 Å beneath it as cut"}, "method": {"name": "r²SCAN on a slab", "program": "dft"}, "notes": ["The cut leaves half of one plane on each side, and a face that ends in a whole plane can have very different values.", "The cut breaks 12.8 Ba–Ga (3.65 Å), 12.8 Ni–Ga (2.43 Å), 8.5 Ba–Ni (3.46 Å) and 4.3 Ni–Ni (2.47 Å) bonds per nm², for the two new faces together.", "The slab is bare and stoichiometric. A learned potential (PET-OMat) chose its cut and starting positions, from which r²SCAN relaxed it."], "caution": "Some of these results are doubtful; see the notes after them.", "structure": {"cell": {"a": 4.184, "c": 16.451}, "sites": [["Ba", "3a", 0, 0, 0], ["Ni", "6c", 0, 0, 0.1828], ["Ga", "3b", 0, 0, 0.5]], "relaxed_in": "r²SCAN", "starting_structure": "a calculated one from the Open Quantum Materials Database", "slab": {"atoms": 32, "thickness_A": 14.2, "surface_cell": {"a": 5.99, "b": 8.37, "gamma": 69.6}}}, "values": {"surface_energy_J_per_m2": null, "work_function_eV": null}, "ground_state": {"method": "r²SCAN", "program": "dft", "energy_above_hull_meV_per_atom": 0, "magnetic_order": "none"}, "notes_on_the_results": {"notes": ["Those differ slightly, which adds to the error of any difference between the runs, and can by itself fail a check.", "More than 3.5 Å below the face, neighbouring atoms move 0.6 Å against each other as the slab relaxes, so it may no longer be a piece of this crystal. So its figures are unreliable, and none is given as a value."], "on_the_method": {"known_error": "None applies, since it gives no value."}}, "run_times": {"this_property": ["The learned potential PET-OMat, first guess at the structure, which DFT may not use (4 atoms): 10 s on 4 vCPUs (AMD EPYC).", "The learned potential PET-OMat, screening and relaxations of candidate slabs, 3 runs (at most 112 atoms): from 24 s (1 face) to 3.3 min (13 faces) on 16 vCPUs, summing to 4.1 min.", "r²SCAN relaxation in a fixed cell, 4 runs (cell with vacuum): from 20 s (16 atoms, 81 k-points, 5 steps) to 3.4 min (32 atoms, 35 k-points, 9 steps) on 16 vCPUs, summing to 5.4 min.", "r²SCAN single point (24 atoms, 104 k-points, cell with vacuum): 1.8 min on 16 vCPUs (Intel Xeon).", "r²SCAN single point, 5 runs: from 20 s (16 atoms, 169 k-points, cell with vacuum) to 1.7 min (32 atoms, 70 k-points, cell with vacuum) on 16 vCPUs, summing to 4.6 min.", "r²SCAN single point, 2 runs (4 atoms): 71 s (3,211 k-points) and 74 s (2,496 k-points) on 4 vCPUs.", "Together these used 4.4 vCPU-hours.", "These runs were for 4 cuts of its faces together."]}}